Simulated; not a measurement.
{"material": "amorphous As₃₈Se₃₇Te₂₅", "family": "infrared chalcogenide glasses", "design": {"base": "Se", "second": "Te", "second_percent": 25, "third": "As", "third_percent": 38, "fourth": null, "fourth_percent": 0}, "nominal_atomic_percent": {"As": 38.0, "Se": 37.0, "Te": 25.0}, "method": "One cell of this glass, which learned potentials quenched from the melt and DFT then relaxed. One cell's values scatter about the glass's. The melts were cooled under a load, which was chosen to bring six trial glasses near their measured densities. So fast a quench leaves more disorder than a real glass has, and the composition may really crystallise or unmix. VASP then calculated the cells in r²SCAN+rVV10 at one k-point, without spin. A cell counts as relaxed if no force is over 0.15 eV/Å. A learned potential proposes how the ions follow a strain or a field, and directions in which it slides are pinned. That can leave one cell's modulus a fifth too high. The moduli are Voigt's averages, an upper bound. Neighbours are counted within 0.4 Å of the sum of their covalent radii but not across four-membered rings, and their means are over the atoms. The mean bond length averages each kind of bond's median. The formation energy is from the elements' crystals and molecules, whose runs had their own cutoff and k-meshes, with no correction. The electrons' responses are plain r²SCAN's. The spectrum is of independent electrons on a finer mesh, with the empty bands raised by HSE06's shift. Tauc's line is fitted where α is 100,000 to 400,000 per cm. The index is at 1550 nm, from that spectrum alone. The index leaves out the defects' absorption, below the Tauc gap or under 0.25 eV in r²SCAN. A nearly gapless cell's index can be a fifth from the others'.", "check_against_measurements": {"summary": "Against measurements on chalcogenide films and glasses, this method's mean error, and its root-mean-square error in a change, were: density 3% low and 4% (32 cases, and 1 with no value); Young's modulus 14% low and 20% (32 cases); index 7% high and 11% (18 cases); dielectric constant κ 4% high and 24% (8 cases, and 2 with no value); Tauc gap 22% low and 29% (27 cases). Over amorphous materials of all sorts, they were 1% high and 2% for 50 bond lengths, and 1% high and 13% for 53 coordination numbers. Between like materials the Tauc gap did no better than predicting no change. There were too few cases to judge dielectric constant κ. No formation energy or thermal conductivity was compared.", "properties": {"density": {"bar": "met", "least_change_taken_as_resolved": "10%"}, "Young's modulus": {"bar": "missed, with an error in a change of 20%, against a bar of 13% and 44% for predicting no change", "least_change_taken_as_resolved": "22%"}, "refractive index": {"bar": "missed, with an error in a change of 11%, against a bar of 3.5% and 22% for predicting no change", "least_change_taken_as_resolved": "13%"}, "mean bond length": {"bar": "missed, with an error in a change of 2.7% among films, against a bar of 2% and 22% for predicting no change", "least_change_taken_as_resolved": "4%"}, "mean coordination number": {"bar": "missed, with an error in a change of 13% (15% among films), against a bar of 10% and 69% for predicting no change", "least_change_taken_as_resolved": "17%"}}, "failed": {"Tauc gap, between like materials": "an error in a change of 29%, against a bar of 9% and 24% for predicting no change"}}, "atoms_in_the_cell": {"As": 38, "Se": 37, "Te": 25}, "density_g_per_cm3": 4.756, "youngs_modulus_gpa": 12.973, "mean_coordination": 2.44, "mean_bond_length_angstrom": 2.526, "formation_energy_ev_per_atom": 0.027, "bulk_modulus_gpa": 12.947, "shear_modulus_gpa": 4.866, "failures": [], "structure_from_the_learned_potential": {"cubic_cell_side_angstrom": 14.61, "positions_angstrom": {"As": [[5.907, 1.741, 9.411], [13.359, 3.417, 2.328], [8.653, 14.551, 10.565], [7.822, 10.914, 12.748], [12.276, 0.672, 7.264], [12.096, 0.011, 3.738], [9.611, 12.149, 5.422], [2.588, 13.596, 12.722], [4.475, 5.792, 6.868], [7.492, 11.574, 1.602], [8.699, 4.216, 2.311], [12.209, 3.576, 9.548], [12.644, 7.062, 7.263], [0.866, 2.723, 1.278], [2.703, 10.411, 14.344], [3.006, 11.534, 7.722], [4.084, 5.869, 3.139], [5.277, 6.498, 10.62], [5.662, 1.341, 13.001], [8.282, 3.23, 5.359], [12.731, 10.213, 12.226], [3.211, 13.928, 8.291], [0.914, 6.232, 11.32], [8.632, 0.32, 3.107], [7.397, 7.779, 6.05], [4.79, 9.14, 3.177], [13.497, 13.035, 9.304], [1.426, 9.08, 12.674], [2.612, 2.958, 3.033], [4.0, 8.201, 7.207], [1.639, 2.747, 12.909], [2.688, 4.966, 10.111], [11.681, 6.269, 2.995], [4.825, 14.409, 6.496], [7.808, 7.5, 13.125], [10.055, 14.558, 5.135], [2.46, 12.506, 4.473], [13.207, 0.27, 0.181]], "Se": [[13.448, 5.637, 1.48], [8.215, 1.431, 8.731], [13.88, 6.276, 5.347], [12.044, 2.359, 0.572], [6.02, 5.368, 8.62], [8.258, 12.19, 7.394], [6.936, 13.221, 3.239], [7.441, 5.171, 4.17], [6.815, 7.988, 2.355], [9.277, 7.979, 7.507], [13.567, 1.096, 5.284], [9.856, 6.078, 1.365], [3.372, 7.742, 1.765], [13.562, 5.486, 8.87], [4.095, 4.103, 1.49], [1.97, 5.064, 4.022], [3.117, 0.202, 4.849], [7.212, 12.761, 14.092], [0.956, 12.056, 10.149], [12.236, 13.151, 11.327], [4.289, 11.441, 5.612], [6.254, 9.269, 13.64], [1.161, 12.266, 14.152], [0.399, 0.441, 1.783], [6.162, 9.293, 7.429], [2.381, 2.585, 10.556], [4.947, 2.133, 7.254], [7.538, 7.44, 10.757], [6.921, 1.615, 4.187], [4.673, 11.198, 2.092], [14.127, 0.77, 8.816], [13.911, 8.67, 13.763], [11.279, 2.904, 7.456], [10.265, 3.233, 3.937], [10.528, 6.183, 6.549], [2.461, 6.944, 13.082], [1.04, 12.031, 6.412]], "Te": [[11.154, 8.663, 10.726], [3.858, 0.38, 0.04], [9.97, 4.891, 10.137], [10.207, 12.034, 1.43], [14.045, 9.925, 9.901], [5.222, 13.767, 9.959], [10.672, 1.094, 11.834], [14.489, 0.754, 12.503], [11.084, 6.29, 12.192], [2.01, 5.1, 7.603], [11.955, 8.899, 2.801], [4.104, 11.417, 12.361], [3.558, 8.334, 9.754], [9.999, 12.578, 9.375], [0.735, 8.371, 5.157], [0.091, 8.906, 2.522], [10.066, 10.109, 14.113], [14.197, 4.364, 12.539], [8.364, 9.165, 3.981], [4.969, 3.928, 12.527], [13.084, 12.169, 3.945], [12.005, 11.573, 6.373], [8.888, 3.09, 12.7], [6.445, 5.474, 14.303], [7.558, 1.666, 0.117]]}}, "structure_relaxed_by_dft": {"cubic_cell_side_angstrom": 14.625, "positions_angstrom": {"As": [[6.14, 1.686, 9.458], [13.233, 3.282, 2.186], [8.86, 14.43, 10.518], [7.769, 10.862, 12.932], [12.378, 1.071, 7.327], [11.819, 0.28, 3.755], [9.439, 12.299, 5.394], [2.857, 13.529, 12.742], [4.353, 5.844, 6.871], [7.23, 11.452, 2.078], [8.383, 4.347, 2.489], [12.556, 4.253, 9.271], [12.332, 7.618, 6.933], [0.821, 2.614, 1.319], [2.889, 10.273, 14.254], [3.063, 11.56, 7.685], [3.877, 5.93, 3.302], [5.201, 6.35, 10.683], [5.872, 1.267, 13.172], [8.205, 3.209, 5.479], [13.094, 10.144, 11.969], [3.355, 13.967, 8.296], [1.014, 5.97, 11.336], [8.504, 0.363, 3.219], [7.122, 7.945, 6.25], [4.759, 9.025, 3.24], [13.653, 13.24, 9.011], [1.671, 8.878, 12.578], [2.353, 2.984, 3.262], [3.804, 8.248, 7.358], [1.678, 2.544, 12.973], [2.788, 4.679, 10.141], [11.618, 6.215, 2.876], [4.985, 14.454, 6.506], [7.847, 7.31, 13.28], [9.895, 0.128, 5.299], [2.633, 12.582, 4.446], [13.285, 0.04, 0.161]], "Se": [[13.258, 5.48, 1.254], [8.41, 1.273, 8.682], [13.763, 6.492, 5.365], [12.087, 2.13, 0.35], [5.922, 5.365, 8.581], [8.234, 12.065, 7.408], [6.751, 13.352, 3.465], [7.304, 5.258, 4.545], [6.882, 8.03, 2.602], [8.984, 7.767, 7.752], [13.604, 0.754, 5.283], [9.62, 6.143, 1.481], [3.381, 7.714, 1.721], [13.244, 6.573, 8.94], [4.064, 4.001, 1.856], [1.694, 5.183, 4.034], [3.285, 0.269, 4.831], [7.524, 12.678, 14.531], [1.011, 12.112, 9.942], [12.361, 13.116, 11.027], [4.41, 11.462, 5.604], [6.356, 9.125, 13.887], [1.318, 12.143, 13.992], [0.371, 0.314, 1.842], [5.933, 9.391, 7.73], [2.48, 2.327, 10.64], [5.064, 2.133, 7.374], [7.489, 7.255, 10.921], [6.784, 1.839, 4.08], [4.746, 11.16, 2.111], [14.283, 0.981, 8.815], [14.074, 8.528, 13.493], [12.037, 3.482, 7.051], [10.112, 3.373, 3.94], [10.34, 6.406, 6.366], [2.504, 6.686, 13.141], [1.142, 12.171, 6.348]], "Te": [[10.827, 8.844, 11.303], [4.067, 0.222, 0.156], [10.098, 4.903, 10.041], [10.071, 12.431, 1.478], [14.382, 9.885, 9.637], [5.398, 13.739, 9.923], [10.916, 0.981, 11.697], [0.08, 0.409, 12.58], [11.062, 6.194, 12.244], [2.022, 4.89, 7.649], [11.927, 8.805, 2.399], [4.405, 11.381, 12.391], [3.41, 8.161, 9.886], [10.157, 12.456, 9.27], [0.554, 8.603, 5.027], [0.03, 8.899, 2.307], [10.217, 10.27, 13.854], [14.25, 4.134, 12.513], [8.144, 9.428, 4.332], [5.052, 3.794, 12.7], [12.419, 12.308, 3.334], [11.889, 11.487, 5.918], [9.079, 2.985, 12.539], [6.247, 5.506, 14.488], [7.911, 1.672, 0.099]]}}, "run_times": ["melt and quench on a learned NEP in LAMMPS, and an anneal on PET-MAD-S 1.6, 6 runs (100 atoms): 778 to 1,245 s each on 4 vCPUs (AMD EPYC, Intel Xeon).", "r²SCAN+rVV10 relaxation in VASP, 6 runs (100 atoms): 669 to 1,656 s each on 16 vCPUs (AMD EPYC, Intel Xeon).", "r²SCAN response to a field in VASP, with no result, 2 runs: 72 to 80 s each on 16 vCPUs (Intel Xeon).", "r²SCAN+rVV10 elastic constants in VASP, 6 runs (100 atoms): 690 to 1,148 s each on 16 vCPUs (AMD EPYC, Intel Xeon).", "HSE06 levels in VASP, 4 runs (100 atoms): 144 to 253 s each on 16 vCPUs (AMD EPYC, Intel Xeon).", "r²SCAN optical spectrum in VASP, 4 runs (100 atoms): 429 to 858 s each on 16 vCPUs (AMD EPYC, Intel Xeon).", "r²SCAN response to a field in VASP, 2 runs (100 atoms): 1,761 to 1,858 s each on 16 vCPUs (AMD EPYC).", "r²SCAN+rVV10 force constants in VASP, 2 runs (100 atoms): 474 to 525 s each on 16 vCPUs (AMD EPYC, Intel Xeon)."]}